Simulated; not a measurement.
{"formula": "In3GaP4", "space_group": "P-43m", "property": "point defect", "of": {"defect": "P on Ga's site"}, "method": {"name": "r²SCAN supercell at one k-point, searched from several starting structures in PBEsol, corrected for its size, and set against HSE06's band edges", "program": "VASP 6.6.1, with our DFT code for the band edges and the permittivity, and pydefect 0.10.1 for the correction", "known_error": "This sort of defect wasn't checked systematically, but donors' levels deeper than 0.1 eV were 0.4 eV from measured ones on average, and anion vacancies' 0.6 eV; formation energies were 0.5 eV off for Schottky and Frenkel pairs, nearly all in halides, and a like calculation of neutral oxygen vacancies was 0.8 eV off."}, "notes": ["The remaining notes are on the crystal's structure and ground state.", "The gap in r²SCAN is typically 20 to 30% too narrow, by our tests."], "caution": "Some of these results are doubtful; see the notes after them.", "values": {"host_band_gap_eV": 1.57, "stable_charges": [2, 1, 0], "transition_levels": [{"charges": "+2/+1", "above_valence_band_eV": 0.92, "below_conduction_band_eV": 0.65}, {"charges": "+1/0", "above_valence_band_eV": 1.09, "below_conduction_band_eV": 0.48}], "formation_energy_with_fermi_level_at_valence_band_top_eV": {"+2": 0.02, "+1": 0.94, "0": 2.03, "-1": 3.71, "-2": 5.77}, "formation_energy_with_fermi_level_in_mid_gap_eV": 1.59, "growth_for_these_energies": {"favours_the_defect": "most", "chemical_potentials_from_elements_at_0_K_eV": {"P": 0.0, "Ga": -1.05}, "in_equilibrium_with": ["the phases into which the crystal would decompose, in its place", "elemental P", "solid InP from the Materials Project"]}, "opposite_growth": {"chemical_potentials_from_elements_at_0_K_eV": {"P": -0.76, "Ga": -0.3}, "in_equilibrium_with": ["the phases into which the crystal would decompose, in its place", "elemental In", "solid GaP from the Materials Project"], "adds_to_formation_energy_eV": 1.51}, "unpaired_electrons": {"+2": 0, "+1": 1, "0": 0}, "capture_of_a_carrier": {"charge_before": 1, "captures": "hole", "zero_phonon_line_eV": 0.92, "relaxation_energy_eV": 0.22, "mean_phonon_energy_meV": 33, "huang_rhys_factor": 6.5, "classical_barrier_to_nonradiative_capture_eV": 0.57, "emission_peak_if_radiative_eV": 0.7, "emission_width_at_300_K_eV": 0.26}}, "structure": {"cell": {"a": 5.792}, "sites": [["In", "3c", 0, 0.5, 0.5], ["Ga", "1a", 0, 0, 0], ["P", "4e", 0.2388, 0.2388, 0.2388]], "relaxed_in": "r²SCAN", "starting_structure": "a calculated one from the Alexandria database"}, "ground_state": {"method": "r²SCAN", "program": "our DFT code", "energy_above_hull_meV_per_atom": 19, "magnetic_order": "none"}, "notes_on_the_results": {"notes": ["Charges from +2 to −2 were calculated, in a supercell of 48 atoms whose images lie 10.0 Å apart. There, at one mean-value k-point, away from Γ, VASP relaxed 17 defect structures with PBEsol, and then, with r²SCAN, the best at each charge that the defect held. A relaxation stops, often at its first step in the second functional, once it is predicted to gain under 4 meV more in the first or 8 meV in the second, and that gain is counted. One that runs out of steps may have up to 50 meV left. The size correction (after Kumagai and Oba) uses a static permittivity of 12.5.", "Aligned by the mean electrostatic potential, HSE06's valence-band top lies 0.24 eV below r²SCAN's, and its conduction-band bottom 0.11 eV above r²SCAN's, whose gap is 1.22 eV with the supercell's settings. Unless it is said below, a deep level stays put while those edges move, so its depth changes by that edge's shift.", "No negative state was found to be stable in the gap (though the crossing (0/−1) lies only 0.12 eV inside the conduction band).", "At a charge of +2, it has 4 P at 2.25 Å, where Ga had 4 P at 2.40 Å. At a charge of +1, with one unpaired electron and 74% of the atoms' spin on five P, it has 4 P at 2.32 Å, where Ga had 4 P at 2.40 Å. At a charge of 0, it has 3 P at 2.25 Å, where Ga had 4 P at 2.40 Å, and lies 1.3 Å off the site.", "At a charge of −2 it or the atoms near it can rearrange, but the best such structure that was found misses being stable by 0.61 eV where it comes nearest: it has 3 P at 2.27 to 2.70 Å, where Ga had 4 P at 2.40 Å, and lies 0.8 Å off the site.", "These energies put the crystal 19 meV per atom above its competing phases of other formulas, which is within the functional's error, so it is taken as level with them, which narrows the chemical potentials' range or fixes them.", "At a charge of +1 the defect can capture a hole from the valence-band top, which frees 0.92 eV. The atoms then move, by 1.7 amu^½ Å in mass-weighted distance, and give 0.22 eV to phonons, so the emission peaks at 0.70 eV. Of that relaxation, 0.05 eV is the correction for the cell's size, mostly for the ions' polarisation beyond it. The motion and its forces are only those within the cell. By the forces that set off that motion, the phonons' mean energy is 33 meV, and so the Huang–Rhys factor is 6.5. That makes the band 0.20 eV wide at half its height in the cold, and 0.26 eV at 300 K. The two states' parabolas cross 0.57 eV up, which is the classical barrier to capture without light. Any error in HSE06's gap passes into these energies. Stiff modes rule the phonons' mean energy, so the Huang–Rhys factor is a lower bound. In our tests in GaN, this method's emission peaks were 0.15 to 0.9 eV too low.", "The charge +1 is stable by only 0.09 eV, which is within this method's error, so it may not be stable at all. Only the nearest neighbours are listed, so longer bonds may be left out."]}, "run_times": {"this_property": ["Our DFT code, r²SCAN single point (8 atoms, 54 k-points): 4 s on 4 vCPUs (Intel Xeon 6975P-C).", "Our DFT code, HSE06 single point with band energies (8 atoms, 5×5×5 k-mesh, bands at 2 k-points): 37 s on 16 vCPUs (AMD EPYC).", "Our DFT code, r²SCAN single point with band energies (8 atoms, 5×5×5 k-mesh, bands at 4 k-points): 7 s on 4 vCPUs (AMD EPYC).", "Our DFT code, r²SCAN DFPT Γ-point phonons, permittivity and Born charges with their ground state (8 atoms, 108 k-points, 500-point k-mesh for the density and further k-points of its own for the field's response): 28 s on 16 vCPUs (AMD EPYC).", "pydefect, finite-size charge corrections, 19 runs: 2 to 3 s each on 4 vCPUs (AMD EPYC), summing to 39 s.", "Its runs, timed or not, include those on the perfect crystal, and any on an element, but not those behind its hull of competing phases."]}}